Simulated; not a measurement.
{"formula": "CaAlB3O7", "space_group": "Cmme", "property": "Bader charges", "method": {"name": "r²SCAN, with Bader's analysis of the density", "program": "our DFT code", "known_error": "In our tests on over 100 crystals, our DFT code's and VASP's mean charges of an element differed by 0.01 e in the median, and by about 0.3 e at most, in perchlorates, where our DFT code's match a calculation with all the electrons."}, "notes": ["A Bader charge is not an oxidation state: in a salt it's usually smaller, and in an alloy it also counts how the atoms share the space.", "Our own script averages the atoms' charges, and gives any maximum of the density on a bond between two like atoms of a non-metal or metalloid to those atoms.", "The remaining notes are on the crystal's structure and ground state.", "The gap in r²SCAN is typically 20 to 30% too narrow, by our tests."], "structure": {"cell": {"a": 7.959, "b": 11.717, "c": 4.368}, "sites": [["Ca", "4e", 0.25, 0.25, 0], ["Al", "4c", 0, 0, 0], ["B", "4b", 0.25, 0, 0.5], ["B", "8m", 0, 0.1367, 0.4578], ["O", "4g", 0, 0.25, 0.329], ["O", "8m", 0, 0.1313, 0.7761], ["O", "16o", 0.1466, 0.073, 0.3]], "relaxed_in": "r²SCAN", "starting_structure": "a measured one from the Crystallography Open Database"}, "values": {"mean_charges_e": {"Ca": 1.67, "Al": 2.59, "B": 2.43, "O": -1.65}, "mean_basin_volumes_Å3": {"Ca": 12.0, "Al": 3.2, "B": 1.2, "O": 11.9}}, "ground_state": {"method": "r²SCAN", "program": "our DFT code", "energy_above_hull_meV_per_atom": 0, "magnetic_order": "none"}, "run_times": {"this_property": ["Our DFT code, r²SCAN single point with Bader charges (24 atoms, 224 k-points): 8 s on 16 vCPUs (AMD EPYC)."]}}